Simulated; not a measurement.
{"formula": "NbN", "space_group": "Fm-3m", "property": "vacancy", "of": {"defect": "Nb vacancy", "charge": 0}, "method": {"name": "r²SCAN supercell, relaxed in a fixed cell", "program": "dft", "known_error": "In 25 pure metals the vacancy's energy was 0.3 eV from the measured one on average and up to 1.1 eV off; no alloy or metallic compound was checked, and of magnetic compounds only two oxides, whose O vacancies were 0.3 and 0.9 eV too high."}, "notes": ["It is in a supercell of 54 atoms that repeats every 9.4 Å.", "The remaining notes are on the crystal's structure and ground state.", "A real form can lie above another if it is made at high pressure or temperature. DFT can also misrank two forms, as r²SCAN puts rutile above anatase, and hcp Co above bcc."], "caution": "Some of these results are doubtful; see the notes after them.", "structure": {"cell": {"a": 4.411}, "sites": [["Nb", "4a", 0, 0, 0], ["N", "4b", 0.5, 0.5, 0.5]], "relaxed_in": "r²SCAN", "starting_structure": "a measured one from the Crystallography Open Database"}, "values": {"formation_energy_with_its_atom_put_in_its_element_eV": -0.01, "the_same_with_no_atom_moved_eV": 0.5, "element_as": "bcc Nb (space group Im-3m)", "change_of_net_moment_muB": 0.0}, "ground_state": {"method": "r²SCAN", "program": "dft", "energy_above_hull_meV_per_atom": 231, "magnetic_order": "none"}, "notes_on_the_results": {"notes": ["Since its energy is below zero, the perfect crystal would give up some Nb to the element.", "Relaxing moves the nearest atoms: 6 N by 0.03 Å inwards on average.", "A learned potential (PET-OMat) finds the crystal itself ready to distort, which may be its own error, so DFT started from the undistorted crystal. Other minima weren't looked for, and one may be lower.", "The remaining notes are on the crystal's structure and ground state.", "The crystal lies 231 meV per atom above another structure of this formula, one built by analogy with a form of TaN, in space group P-62m.", "Another structure of this formula, one from the Materials Project in space group P-6m2, lies 225 meV per atom below the crystal."]}, "run_times": {"this_property": ["The learned potential PET-OMat, relaxations of a supercell with a vacancy (53 atoms, 1 defect position): 35 s on 16 vCPUs (AMD EPYC).", "r²SCAN relaxation in a fixed cell, 2 runs (3×3×3 k-mesh): 20 s (54 atoms, 4 steps) and 51 s (53 atoms, 7 steps) on 16 vCPUs (AMD EPYC).", "r²SCAN single point, 3 runs (53 atoms): from 13 s to 21 s (both of those: 3×3×3 k-mesh, spin-polarised) on 16 vCPUs (AMD EPYC), summing to 48 s.", "r²SCAN single point, 3 runs: from 1 s (2 atoms, 9×9×9 k-mesh) to 17 s (53 atoms, 3×3×3 k-mesh) on 4 vCPUs (AMD EPYC), summing to 20 s.", "Together these used 42 vCPU-minutes.", "Its runs, timed or not, include those on the perfect crystal, but not any shared ones behind its element's energy."]}}